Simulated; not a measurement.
{"formula": "Zr2Ni12P7", "space_group": "P-6", "property": "barrier to an atom's migration", "of": {"atom": "Ni", "mechanism": "interstitial", "path": "the easiest"}, "method": {"name": "r²SCAN in a supercell, on paths from nudged elastic bands in the learned potential PET-MAD", "program": "The DFT code, with UPET 0.3.1 and ASE 3.30 for the paths", "known_error": ""}, "notes": ["The barrier is the least energy, above the lowest form of one isolated interstitial, at which the hops that were found join into an endless path. The energy to make the interstitial, its binding to other defects, and zero-point motion are left out.", "The supercell has 63 atoms and repeats every 8.9 Å, with the crystal's lattice held. The interstitial is neutral, since the crystal is a metal.", "The potential's own figures, the hops' lengths and the size corrections come from structures that the learned potential PET-MAD relaxed and DFT didn't. The potential was trained on r²SCAN.", "Each energy has its own size correction, for the strain between the defect and its periodic copies, which the potential finds in a cell of 189 atoms.", "The limiting hop is that of DFT's path, and needn't be the one that sets the potential's own barrier.", "The search follows a limited number of forms and hops, and can miss a lower path.", "Fixed settings of the search for hops, unless a run says otherwise: BFGS relaxes the defect's forms to 0.015 eV/Å or for 150 steps, whichever comes first. Each hop is first relaxed halfway along, in up to 5 of the roomiest ways past the atoms in between. Only hops that may bear on a barrier, and a few more, get a band, by one of those ways. Another way gets one only if its middle lies below that band's top, so a lower way can be missed. A band starts with 5 to 9 images between its ends, and has springs of 1 eV/Å² and the improved tangent. FIRE moves it to 0.3 eV/Å or for 25 steps, and then, with its top image climbing and looser limits for the others, to 0.04 eV/Å or for 80 steps. A band that passes a resting place is split there. A top image that hasn't settled is then moved on its own, by BFGS. A hop is given up if its ends relax to other places, if over 0.12 eV/Å is left on its top image, or if an atom jumps over 2.2 Å between images. In a larger cell BFGS relaxes each form and saddle to 0.01 eV/Å or for 110 steps, with a saddle kept from moving along its unstable mode, or along its band if none is found. It counts as lost there if its fastest atom's distance to one of its 4 nearest neighbours changes by over 0.3 Å. Any band still running 120 minutes into the search is stopped, and so is any relaxation at 180 minutes.", "Fixed settings of the denser bands in PET-MAD: up to 12 hops that still have no saddle, and may decide the easiest path or the barrier that was asked for, get such bands from two starts, and keep the lower. Those have 7 to 35 images between their ends, whatever number the run has set, and springs of 5 eV/Å². FIRE moves them whole for up to 250 steps, and only then do their top images climb, by BFGS. They are given up 220 minutes into the search, and in this potential the search's other two limits on time are 180 minutes longer than usual.", "Fixed settings of DFT's correction of a hop: it takes up to 10 quasi-Newton steps, which start from the potential's force constants and move no atom over 0.2 Å. They end once the next is predicted to change the energy by under 0.02 eV, or 0.06 after the last that is allowed, and that change is added. A saddle whose first forces reach 0.15 eV/Å (rms) is also tested by a step off it, if any step is left."], "structure": {"cell": {"a": 8.934, "c": 3.571}, "sites": [["Zr", "1a", 0, 0, 0], ["Zr", "1d", "1/3", "2/3", 0.5], ["Ni", "3j", 0.1001, 0.395, 0], ["Ni", "3j", 0.3903, 0.214, 0], ["Ni", "3k", 0.0539, 0.7685, 0.5], ["Ni", "3k", 0.5392, 0.1144, 0.5], ["P", "1e", "2/3", "1/3", 0], ["P", "3j", 0.0791, 0.6276, 0], ["P", "3k", 0.2568, 0.0422, 0.5]], "relaxed_in": "r²SCAN", "starting_structure": "a measured one from the Crystallography Open Database"}, "values": {"barrier_eV": 2.64, "path_crosses_the_crystal": "along c", "hops_calculated_in_DFT": [{"between": "two like interstitial sites", "length_Å": 3.57, "direction": "along c", "saddle_above_the_lowest_form_eV": 2.64}, {"between": "two like interstitial sites", "atoms_move_by_Å": [2.79, 2.78], "saddle_above_the_lowest_form_eV": 2.87}], "neighbours_of_the_moving_atom": {"at_the_limiting_saddle": "2 P at 1.97 to 2.16 Å and 5 Ni at 2.17 to 2.35 Å", "nearest_other_atom_there": "P at 2.75 Å", "nearest_P_there_had_they_not_moved": "1.47 to 2.19 Å"}, "size_correction_in_the_barrier_eV": -0.11, "by_the_learned_potential_alone": {"barrier_eV": 2.37, "energies_along_the_limiting_hop_without_size_correction_eV": [0.0, 0.05, 0.86, 2.4, 2.12, 2.54, 2.25, 2.25, 2.0, 0.4, 0.0], "limiting_hop_bows_by_Å": 2.2}}, "ground_state": {"method": "r²SCAN", "program": "dft", "energy_above_hull_meV_per_atom": 1, "magnetic_order": "none"}, "notes_on_the_results": {"notes": ["As the potential relaxes it, without DFT, the interstitial is at (0.67, 0.33, 0.50), with 2 P at 2.18 Å and 3 Ni at 2.34 Å.", "As the potential relaxes it, the path of the 2.64 eV hop bows 2.2 Å, so there may be other ways between its ends, which weren't followed.", "In the potential, and before any correction for the cell's size, the limiting hop has a resting place on the way, 0.42 eV below the saddle.", "On the potential's interstitial and saddle, r²SCAN found forces of 0.09 eV/Å (rms). Relaxing them in r²SCAN moved atoms by up to 0.06 Å. That took 1 step for the interstitial and 1 step for the saddle.", "Joining hops into one network in all three directions takes 3.05 eV without a size correction, by a calculation that rests partly on structures which only the potential PET-OMat relaxed.", "In the supercell the potential has 2.52 eV for the saddle that limits its own easiest path, and on the same structures, with no atom moved, a second potential, PET-OMat, has 3.06 eV."]}, "run_times": {"this_property": ["The learned potential PET-MAD, relaxations and nudged elastic bands for an interstitial's hops, then single points of the smaller cell in PET-OMat (64 atoms, at least 2 paths, minima and saddles relaxed again with 190 atoms): 4.3 h on 16 vCPUs (AMD EPYC).", "The learned potential PET-MAD, finite-difference Hessian to precondition DFT's steps, 3 runs (64 atoms): 57 to 73 s each on 4 vCPUs (AMD EPYC), summing to 3.4 min.", "r²SCAN single point, 7 runs (64 atoms, 100 k-points): 53 s to 4.6 min each on 16 vCPUs (Intel Xeon), summing to 20 min.", "Together these used 75 vCPU-hours."]}}